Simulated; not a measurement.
{"formula": "Ba2YCoO5", "space_group": "P2_1", "property": "refractive index and optical absorption", "method": {"name": "r²SCAN+U by independent particles, moved to HSE06's gap, without excitons, local fields, phonons or spin–orbit coupling", "program": "dft", "known_error": "We have no test on magnets, and in our tests on 54 other crystals with direct gaps over 1.2 eV, it missed the refractive index measured below the gap by 3% on average."}, "notes": ["In a magnet one shift for all transitions is crude, and those within an ion's own shell, which colour many such crystals, are missing.", "The onsets share the error of HSE06's gap. In our tests on 44 magnetic insulators of 3d metals, HSE06 missed the measured gap, mostly an edge of absorption, by 0.7 eV on average, and was usually too wide.", "The remaining notes are on the crystal's structure and ground state.", "In our tests on oxides, the gap in r²SCAN with a U missed measured ones by 0.5 eV on average, and was about as often too wide as too narrow.", "r²SCAN+U can choose the wrong magnetic order, or give one to a crystal that really has none.", "With a U, an order of the d orbitals can distort a crystal far more than it really does."], "caution": "The crystal's structure or ground state is in some doubt; see the notes after the results.", "structure": {"cell": {"a": 3.513, "b": 11.139, "c": 7.743, "beta": 102.74}, "sites": [["Ba", "2a", 0.1046, 0, 0.2245], ["Ba", "2a", 0.1363, 0.3528, 0.2748], ["Y", "2a", 0.2123, 0.6513, 0.4019], ["Co", "2a", 0.4313, 0.2431, 0.9103], ["O", "2a", 0.0422, 0.6699, 0.0826], ["O", "2a", 0.2853, 0.0224, 0.5847], ["O", "2a", 0.3198, 0.2849, 0.6563], ["O", "2a", 0.348, 0.6725, 0.6861], ["O", "2a", 0.4832, 0.8877, 0.9928]], "relaxed_in": "r²SCAN+U (U = 2.3 eV on Co)", "starting_structure": "a calculated one from the Alexandria database"}, "values": {"refractive_index_at_long_wavelengths": 1.97, "electronic_permittivity": 3.88, "refractive_index_at_589_nm": 2.03, "refractive_index_at_589_nm_by_polarisation": {"along b": 2.01, "at 6° from c": 2.01, "nearly perpendicular to the bc plane": 2.07}, "birefringence_at_long_wavelengths": 0.047, "birefringence_at_589_nm": 0.057, "abbe_number": 19, "onset_of_direct_absorption_at_1_per_μm_eV": 3.39, "onset_above_band_gap_eV": 0.04, "onset_of_direct_absorption_at_10_per_μm_eV": 3.71, "direct_absorption_at_589_nm_per_μm": 0, "efficiency_of_an_ideal_solar_cell_0.5_μm_thick_by_direct_absorption_percent": 1.8}, "ground_state": {"method": "r²SCAN+U", "program": "dft", "energy_above_hull_meV_per_atom": 77, "magnetic_order": "antiferromagnetic"}, "notes_on_the_results": {"notes": ["Every transition is moved up by 1.32 eV, which makes the least direct gap 3.37 eV, as in HSE06. That is also its band gap, to within 0.02 eV.", "The transition across r²SCAN+U's least direct gap is weak: its Kane energy 2|p|²/m is 0.02 eV, as a mean over polarisations. Several states lie at each end, and the Kane energy is summed over those at one end. No transition at that point up to 3.0 eV higher has a mean Kane energy of 1 eV.", "The polarisations' onsets lie close together: their spread, from where one reaches 1 per μm to where all do, is 0.05 eV.", "Up to 10 eV, the mean ε₂, smoothed by 0.1 eV, has peaks of 1.8 at 4.2 eV, 1.5 at 5.1 eV and 5.0 at 9.5 eV.", "The remaining notes are on the crystal's structure and ground state.", "The crystal's relaxation began in space group Cmc2_1 with 18 atoms in the primitive cell, and didn't keep that symmetry.", "Another structure of this formula, one from the Materials Project in space group P2_1/c, lies 76 meV per atom below the crystal."]}, "run_times": {"this_property": ["HSE06 single point with band energies (36 atoms, 12 k-points, bands at 6 k-points, spin-polarised): 53 s on 32 vCPUs (AMD EPYC).", "r²SCAN+U single point with independent-particle optics (36 atoms, 72 k-points, 36-point k-mesh for the optics, 356 bands, k·p interpolation between the k-points, spin-polarised): 6.7 min on 16 vCPUs (Intel Xeon).", "r²SCAN+U single point with independent-particle optics (36 atoms, 72 k-points, 1 k-point for the optics, 134 empty bands, spin-polarised): 3.0 min on 16 vCPUs (AMD EPYC).", "Together these used 3.1 vCPU-hours."]}}